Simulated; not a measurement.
{"formula": "Am3Si2B6O16", "space_group": "P-1", "property": "relaxed structure and formation energy", "method": {"name": "r²SCAN", "program": "dft", "known_error": "On compounds of Pa to Cm in our tests, with or without rVV10, it missed over 50 measured formation enthalpies by 0.07 to 0.08 eV per atom and 147 volumes by 2.2% on average."}, "notes": ["DFT took every step of the relaxation. No distortion of lower symmetry was looked for, except any that an order of spins or orbitals brings, so the crystal may be unstable against one.", "The values with spin–orbit coupling rest on a further run, with no atom moved and the spins started along c. All the others leave it out. With Pa to Cm we haven't tested the coupling's effect on the formation energy against measurement, and it can differ much between functionals and between programs.", "The hull is built from a list of measured and predicted phases of these elements, in the same method. Most of those were relaxed by a learned potential and then loosely by DFT, which in a few left the potential's cell as it was.", "In our tests the cohesive energies of Th to Cm missed by up to 1 eV per atom.", "The density takes Am's mass number as 243.", "A label such as Am1 counts that element's sites, in the structure's order.", "Our list of phases has no other structure of this formula, so none was compared.", "Nearly all the compounds of Am from which the hull is built are copies of like elements' compounds, so a missing competing phase is likelier than usual.", "A partly filled 5f shell has several states in r²SCAN, and a calculation can end in one that is up to 0.1 eV per atom above the lowest, with another gap and another ranking of the magnetic orders. In our tests against measurement, r²SCAN bound trivalent americium too weakly, by about 0.8 eV for each Am atom, and tetravalent by 0.4. So it can make americium divalent where it really isn't.", "The moments on americium are the spins alone, without the orbital moment. In trivalent americium, the usual kind, the orbital moment cancels the spin, so americium may really have no moment.", "Americium has no stable isotope, so this crystal is radioactive.", "Its two gaps alone don't show whether spin–orbit coupling has inverted the bands.", "With spin–orbit coupling a gap in r²SCAN is usually too narrow, unless the bands are inverted, so it needn't be nearer the real one than the gap without.", "r²SCAN can choose the wrong magnetic order, or give one to a crystal that really has none."], "caution": "Some of these results are doubtful; see the notes after them.", "values": {"formation_energy_eV_per_atom": -2.831, "energy_above_hull_meV_per_atom": 22, "cohesive_energy_eV_per_atom": 6.49, "band_gap_eV": 0.88, "gap_is_direct": true, "least_direct_gap_eV": 0.88, "density_g_per_cm3": 6.35, "volume_Å3_per_atom": 10.72, "magnetic_order": "ferromagnetic", "kind_of_order_is_decided_in_this_method": false, "net_moment_μB_per_formula_unit": 21.0, "formation_energy_with_spin_orbit_eV_per_atom": -2.803, "band_gap_with_spin_orbit_eV": 0.36, "dimensions_of_bonding": 3, "is_polar": false, "nearest_neighbours_Å": {"B–O": 1.34, "Si–O": 1.62, "Am–O": 2.56}, "neighbours": {"Am1": "8 O at 2.56 to 2.78 Å [4 more O at 3.36 to 3.38 Å]", "Am2": "10 O at 2.56 to 3.20 Å [1 more O at 3.40 Å]", "Si": "4 O (2 at 1.62 and 2 at 1.63 Å) [SiO₄ tetrahedron, angles 106 to 114°]", "B1 and B3": "4 O at 1.44 to 1.50 Å", "B2": "3 O (1 at 1.34, 1 at 1.39 and 1 at 1.40 Å)", "O1, O3 and O8": "1 B at 1.47 to 1.49 Å, 1 Si at 1.62 to 1.63 Å (B–O–Si 125 to 137°) and 1 Am at 2.66 to 2.68 Å", "O2": "1 B at 1.34 Å and 3 Am at 2.56 Å", "O4": "1 B at 1.50 Å, 1 Si at 1.63 Å (B–O–Si 122°) and 2 Am at 2.78 and 2.90 Å", "O5": "2 B at 1.44 and 1.46 Å (126° apart) and 1 Am at 2.60 Å", "O6": "2 B at 1.40 and 1.49 Å (117° apart) and 2 Am at 2.63 and 3.15 Å", "O7": "2 B at 1.39 and 1.48 Å (126° apart) and 2 Am at 2.69 and 2.75 Å"}, "shortest_distances_of_other_pairs_Å": {"Am–B": 3.15, "Si–Si": 3.58, "Am–Si": 3.59, "Am–Am": 3.99}, "lowest_mixture_of_other_formulas": [{"formula": "AmSiBO5", "space_group": "P3_1", "share_of_atoms": 0.508, "formation_energy_eV_per_atom": -3.036, "structure_is_by_analogy": true}, {"formula": "AmB3O6", "space_group": "Pnma", "share_of_atoms": 0.423, "formation_energy_eV_per_atom": -2.826, "structure_is_by_analogy": true}, {"formula": "AmB6", "space_group": "Pm-3m", "share_of_atoms": 0.037, "formation_energy_eV_per_atom": -0.5, "structure_is_by_analogy": true}, {"formula": "SiO2", "space_group": "P3_221", "share_of_atoms": 0.032, "formation_energy_eV_per_atom": -3.021, "structure_is_from": "the Materials Project"}], "energy_above_that_mixture_meV_per_atom": 22}, "structure": {"cell": {"a": 4.966, "b": 7.347, "c": 8.359, "alpha": 76.5, "beta": 77.63, "gamma": 89.41}, "sites": [["Am", "1a", 0, 0, 0], ["Am", "2i", 0.0963, 0.591, 0.7499], ["Si", "2i", 0.2882, 0.1851, 0.5539], ["B", "2i", 0.2793, 0.7455, 0.3071], ["B", "2i", 0.4687, 0.3115, 0.9631], ["B", "2i", 0.4685, 0.0872, 0.2473], ["O", "2i", 0.0216, 0.2979, 0.6211], ["O", "2i", 0.194, 0.3252, 0.9872], ["O", "2i", 0.2781, 0.1776, 0.363], ["O", "2i", 0.2869, 0.9788, 0.6806], ["O", "2i", 0.3354, 0.9365, 0.2052], ["O", "2i", 0.3599, 0.6143, 0.1955], ["O", "2i", 0.4024, 0.7724, 0.9079], ["O", "2i", 0.4264, 0.7069, 0.4463]], "relaxed_in": "r²SCAN", "before_relaxation": {"source": "a guess, made by putting other elements into another crystal's structure, with its cell estimated from like compounds, by learned potentials and a fit to DFT's volumes", "space_group": "P-1", "cell": {"a": 4.914, "b": 7.351, "c": 8.295, "alpha": 77.22, "beta": 77.73, "gamma": 88.08}, "sites": [["Am", "1a", 0, 0, 0], ["Am", "2i", 0.1, 0.5869, 0.751], ["Si", "2i", 0.2893, 0.1892, 0.5526], ["B", "2i", 0.2805, 0.7418, 0.3068], ["B", "2i", 0.4643, 0.3094, 0.9664], ["B", "2i", 0.466, 0.0845, 0.2482], ["O", "2i", 0.0192, 0.3027, 0.6231], ["O", "2i", 0.1864, 0.3212, 0.9893], ["O", "2i", 0.2749, 0.1833, 0.3604], ["O", "2i", 0.2902, 0.9852, 0.6769], ["O", "2i", 0.3297, 0.9333, 0.2068], ["O", "2i", 0.3683, 0.6109, 0.1923], ["O", "2i", 0.4017, 0.7789, 0.9072], ["O", "2i", 0.4253, 0.7038, 0.4486]]}}, "notes_on_the_results": {"notes": ["One compound that might be among its lowest competing phases, Am₃Si₂O₇(BO₃) (structure by analogy, space group Pbca, with 128 atoms in its primitive cell), went uncalculated, so the energy above the hull may be too low.", "Another state ties with parallel spins, which are shown by convention.", "The lowest orders that were compared lie within 1 meV per magnetic atom of each other, so in this method the crystal would order only below about 10 K, if at all, unless other pairs of spins couple more strongly.", "Through its 8 O, Am1 shares faces with 2 Am, edges with 2 B, and corners with 2 Am, 2 Si and 8 B. Through its 10 O, Am2 shares a face with 1 Am, edges with 2 Am, 1 Si and 4 B, and corners with 3 Am, 3 Si and 5 B. Through its 4 O, Si shares an edge with 1 Am, and corners with 4 Am and 4 B. Through their 4 O, B1 and B3 each share edges with 2 Am, and corners with 2 Am, 2 Si and 2 B (B–O–B 117 to 126°). Through its 3 O, B2 shares an edge with 1 Am, and corners with 5 Am and 2 B (B–O–B 117 to 126°).", "The formation energy is relative to distorted double hcp Am (antiferromagnetic in r²SCAN, unlike the real metal), diamond Si, α-rhombohedral B and O₂ molecules.", "The relaxed crystal is itself among the listed phases, one built by analogy with a form of Ba₃Si₂B₆O₁₆.", "The magnetic order is undecided, since the lowest states are too close to rank with confidence.", "The gap depends on the order: in r²SCAN and on the same k-points, another state, with opposed spins and no net moment, has a gap that is 0.22 eV wider.", "The band gap is direct, at Γ. Both edges of the gap belong to the majority spin. The valence bands are as high at the zone-boundary point k = (0, 0.5, 0), to within 0.01 eV. r²SCAN puts the filled 5f levels of americium too high and the empty ones too low, so the real gap may be much wider than r²SCAN's, as it was by 1.5 to 2 eV in our tests of three dioxides. Here k is in the reciprocal axes of the conventional cell."]}, "run_times": {"relaxation_and_ground_state": ["r²SCAN single point, 29 runs (spin-polarised): from 27 s (27 atoms, 72 k-points, light settings) to 5.0 min (27 atoms, 160 k-points) on 16 vCPUs, summing to 31 min.", "r²SCAN relaxation (27 atoms, 60 k-points, spin-polarised, 10 steps): 3.0 min on 16 vCPUs (Intel Xeon).", "r²SCAN single point with band energies, 3 runs (27 atoms, spin-polarised): from 42 s (45 k-points, bands at 17 k-points) to 1.8 min (160 k-points, bands at 37 k-points) on 16 vCPUs, summing to 3.8 min.", "r²SCAN+SOC single point with band energies, 2 runs (27 atoms, 45 k-points): 6.6 min (bands at 17 k-points) and 32 min (with a search for the band edges over many further k-points) on 16 vCPUs (Intel Xeon).", "Together these used 20 vCPU-hours."]}}